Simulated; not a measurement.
{"step": "CH3C(C)CH2* → CH2CC* + CH3*", "face": "RuAl(100)", "about": "Part of a network of reactions for the thermal atomic layer deposition of RuAl on itself. The slab was cut from the crystal at rev-vdW-DF2's lattice (a = 2.993 Å), and is 8.8 Å thick, with its lowest 57% of atoms held and Al outermost. In rev-vdW-DF2 it had the lowest surface energy of 8 endings of 5 low-index faces that aren't polar, each in its smallest cell, at chemical potentials midway between those of the film's equilibria with its two neighbouring solids. In rev-vdW-DF2's tests of this slab with Cl, CO and an adatom, a finer k-mesh than the energies' moved an energy of adsorption by up to 0.02 eV (0.9%), a wider cell (where the site was the same) by 0.02 eV (0.9%), and more held layers by 0.02 eV (1.2%), where the percentages are of those energies' mean size.", "method": "Plane-wave PAW DFT in our DFT code. rev-vdW-DF2 made the structures and vibrations, from starts that learned potentials proposed, and r²SCAN+rVV10, optB88-vdW and RPBE are single points on those structures. optB88-vdW is close kin to rev-vdW-DF2, so their agreement shows little, and RPBE has no dispersion, so it binds large fragments too weakly. A star marks what is adsorbed. Each fragment is alone in its cell on a clean face, where a film that grows is crowded and rough. Energies are electronic, with no zero-point energy unless they say so. The slab is Al48Ru36, with its lowest 48 atoms held, in a cell of 1.07 nm² by 25 Å, with a dipole correction. Its k-mesh is 2×2 shifted for structures and 3×3 for energies, which are extrapolated from a Gaussian smearing of 0.2 eV. Each energy had a search for lower electronic states. rev-vdW-DF2's also tested for a magnet, and the other methods have spin only where it found one. Wavenumbers are with the slab held still, so by the reduced mass the stretch of a bond to one of its atoms is too low, by up to about half where that atom is much the lighter. Reactants and products are each at their lowest found, and apart, from runs that aren't among those timed here. Atoms count as bonded within 1.22 times the sum of their covalent radii plus 0.1 Å, and hollows of different stacking aren't told apart.", "search": "The learned potential PET-MAD began 18 scans and 40 guesses with the bonds half made, and refined the lowest, which it also tried at 24 other places. Another learned potential climbed from 32 copies of the lowest tops. DFT tried 1 of the lowest paths, and a lower one may exist. Moves between sites and conformers are taken to be faster than the step. One calculator jumped between all these structures, which is the likely cause of any warning on its trajectory's energy.", "known_errors": ["Against 15 barriers of small molecules on Ru, Rh, Ir and NiAl, derived from measurements (three are those of functionals that match molecular beams, one of them RPBE), the mean absolute error was 0.41 eV (46% of the mean size) in rev-vdW-DF2, 0.50 (55%) in r²SCAN+rVV10, 0.35 (39%) in optB88-vdW and 0.16 (18%) in RPBE. On average rev-vdW-DF2 put the 7 from the gas 0.56 eV (77%) too low, the 5 splittings on the surface 0.29 eV (31%) too low and the 3 recombinations 0.28 eV (22%) too high. In rev-vdW-DF2, 29 differences between them of over 0.2 eV (0.87 on average) were 58% off, and 86% had the right sign. So rev-vdW-DF2 missed our pass mark (0.2 eV and 25%, with differences under 50% off and 85% right in sign). RPBE met it. Trends between faces are barely tested. No measured case had a halogen, a precursor or a large ligand, or was on Mo or a silicide.", "A random 162 steps were searched again on PET-MAD alone, about three times as hard and from another seed. In rev-vdW-DF2 its top was over 0.1 eV lower (about 14% of a typical barrier) in 24, and that much higher in 11. Only 10 of the lower ones were converged saddles that lead to the products, and those were at most 0.5 eV lower.", "As a test of the program alone, VASP made r²SCAN+rVV10 single points on the same structures for 1099 steps of smaller fragments without spin. Its barriers differed from our DFT code's by a mean 0.004 eV (0.6% of their mean size), and by at most 0.03."], "outcome": "The top is a saddle that was converged on DFT's forces, with a negative curvature along its mode. DFT relaxations from its two sides gave the structures before and after it. Those could stop at 0.05 eV/Å, so either may be a shelf and no true minimum.", "top_above_the_reactants_eV": {"rev-vdW-DF2": 1.39, "r²SCAN+rVV10": 1.42, "optB88-vdW": 1.36, "RPBE": 1.51, "range": "0.15 eV, 11% of their mean size (0.06 eV without RPBE)"}, "reaction_energy_eV": {"rev-vdW-DF2": 0.3, "r²SCAN+rVV10": 0.48, "optB88-vdW": 0.19, "RPBE": 0.25, "range": "0.29 eV, 95% of their mean size (0.29 eV without RPBE)", "signs": "agree"}, "rates": {"about": "By transition-state theory, at kT/h over the highest in free energy of the top and the two sides, with no tunnelling, diffusion or count of equivalent paths. Where two fragments meet, a constant is per site, and is to be multiplied by both coverages. The adsorbate's atoms vibrate harmonically on a rigid slab, with imaginary modes and those under 50 cm⁻¹ raised to that, which understates the entropy of what is loosely bound.", "°C": [200, 300, 400], "forward": {"rev-vdW-DF2_zero_point_change_to_the_top_eV": -0.09, "rev-vdW-DF2_prefactor_over_the_top_at_300_°C_per_s": "7.0e+12", "log10_rate_constant_per_s": {"rev-vdW-DF2": [-1.1, 1.4, 3.2], "r²SCAN+rVV10": [-1.5, 1.1, 2.9], "optB88-vdW": [-0.8, 1.7, 3.4], "RPBE": [-2.4, 0.3, 2.3], "range": [1.6, 1.4, 1.1], "range_without_RPBE": [0.7, 0.6, 0.5]}}, "backward": {"rev-vdW-DF2_zero_point_change_to_the_top_eV": 0.0, "rev-vdW-DF2_prefactor_over_the_top_at_300_°C_per_s": "3.8e+12", "log10_rate_constant_per_s": {"rev-vdW-DF2": [1.0, 3.0, 4.5], "r²SCAN+rVV10": [2.5, 4.3, 5.5], "optB88-vdW": [0.1, 2.3, 3.9], "RPBE": [-0.9, 1.5, 3.1], "range": [3.4, 2.8, 2.4], "range_without_RPBE": [2.4, 2.0, 1.6]}}}, "in_rev-vdW-DF2": {"apart": {"CH3C(C)CH2*": "C to 3 Al and 1 Ru; C to 1 Al", "CH3*": "C to 1 Al", "CH2CC*": "C to 2 Al and 1 Ru; C to 2 Al; C to 1 Al"}, "along_the_path": {"before": {"eV_against_the_top_on_the_structures_mesh": -1.14, "parting_C2–C6_Å": 1.51, "bonded": "C to 2 Al; C to 1 Al"}, "top": {"eV_against_the_top_on_the_structures_mesh": 0.0, "parting_C2–C6_Å": 2.09, "bonded": "C to 2 Al and 1 Ru; C to 2 Al; C to 1 Al (×2)"}, "after": {"eV_against_the_top_on_the_structures_mesh": -0.84, "parting_C2–C6_Å": 3.32, "bonded": "C to 2 Al and 1 Ru; C to 2 Al; C to 1 Al (×2)"}}, "at_the_top": {"bonds_to_the_slab_Å": {"C1–Al(s)": [1.98, 2.03], "C1–Ru(s)": [2.49], "C2–Al(s)": [2.46, 2.54], "C3–Al(s)": [2.11], "C6–Al(s)": [2.19]}, "own_bonds_Å": {"C1–C2": 1.33, "C2–C3": 1.42, "C3–H4": 1.1, "C3–H5": 1.09, "C6–H7": 1.09, "C6–H8": 1.12, "C6–H9": 1.1}, "bader_charge_e": -2.31, "bader_charges_e": {"C1": -1.17, "C2": -0.28, "C3": -0.45, "H4": 0.03, "H5": 0.02, "C6": -0.48, "H7": 0.02, "H8": -0.02, "H9": 0.02}, "work_function_eV": {"clean": 3.36, "with_it": 3.55}, "d_band_centre_of_the_bonded_atoms_when_clean_eV": -1.24, "largest_move_of_a_slab_atom_Å": 0.2, "wavenumbers_cm-1": "420i 88i 140 176 258 278 306 328 429 476 532 610 693 736 814 1027 1042 1174 1361 1389 1401 1561 2774 3002 3007 3076 3088", "structure_Å": "C1 0.00 0.00 1.15; C2 0.50 1.06 1.79; C3 0.05 2.33 2.23; H4 -0.96 2.32 2.65; H5 0.74 2.98 2.77; C6 2.51 0.95 2.36; H7 2.33 1.71 3.12; H8 3.58 1.09 2.06; H9 2.43 -0.06 2.78; Ru(s) 0.37 0.64 -1.23; Al(s) -1.73 0.17 0.10; Al(s) 0.75 -1.50 0.10; Al(s) 2.45 1.07 0.17; Al(s) -0.07 2.81 0.17"}}, "doubts": ["Some of these results are doubtful; see the notes after them."], "notes_on_the_results": {"doubts": ["The top has a second imaginary mode, of 88i cm⁻¹, so a lower structure may lie near."]}, "run_times": ["a search for a fragment's poses with the learned potential PET-MAD (93 atoms): 722 s on 16 vCPUs (AMD EPYC).", "a search for a step's saddles with the learned potential PET-MAD (93 atoms): 525 s on 16 vCPUs (AMD EPYC).", "rev-vdW-DF2 search for a saddle and its ends in our DFT code, with the learned potential PET-MAD choosing the steps (93 atoms): 569 s on 16 vCPUs (AMD EPYC).", "rev-vdW-DF2 relaxation of a slab in our DFT code (84 atoms): 28 s on 16 vCPUs (AMD EPYC).", "rev-vdW-DF2 single point on a slab in our DFT code, with a search for lower electronic states, 3 runs (84 to 93 atoms): 19 to 312 s each on 16 vCPUs (AMD EPYC).", "r²SCAN+rVV10 single point on a slab in our DFT code, with a search for lower electronic states, 2 runs (84 to 93 atoms): 89 to 146 s each on 16 vCPUs (AMD EPYC).", "optB88-vdW single point on a slab in our DFT code, with a search for lower electronic states, 2 runs (84 to 93 atoms): 42 to 78 s each on 16 vCPUs (AMD EPYC).", "RPBE single point on a slab in our DFT code, with a search for lower electronic states, 2 runs (84 to 93 atoms): 21 to 52 s each on 16 vCPUs (AMD EPYC).", "searches for saddles and their ends with a learned potential, and not DFT (93 atoms): 62 s on one shared H100.", "rev-vdW-DF2 force constants of an adsorbate by finite differences in our DFT code, 2 runs (93 atoms): 447 to 532 s each on 16 vCPUs (AMD EPYC)."]}